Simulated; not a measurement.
{"formula": "Sr2La4Sb3O2", "space_group": "I4/mmm", "property": "optical response and colour of a metal", "method": {"name": "r²SCAN+rVV10", "program": "dft", "known_error": "In our tests on 21 metals, its reflectance near 633 nm missed the measured one by 4 percentage points in the median, but by 19 to 28 in copper, TiN and AuAl₂, and in an earlier test by 38 in VN."}, "notes": ["The spectrum is that of independent particles, without local fields or spin–orbit coupling. The free electrons' damping isn't calculated, but taken as 0.1 eV. The transitions between bands are smeared by 0.1 eV, and their lifetimes, which would smooth peaks and dips, are left out.", "A reflectance is a flat surface's at normal incidence, and the colour is that of its mirror reflection in daylight. They and ε are means over polarisations. The film is free-standing and has that mean ε, and the sunlight is AM1.5G. The sphere is far smaller than the wavelength, and a value for a range is a mean over photon energy. The dip is the lowest clear local minimum from 390 to 750 nm, and its place is only rough.", "r²SCAN+rVV10 misplaces the f levels of La, so the transitions from or to them are unreliable.", "The lowest plasmon is taken as the first energy at which ε₁ rises through zero with an ε₂ under 2, or under 5 if that zero is sharp. The strongest peak of energy loss can lie far higher. Over 8 eV ε₁ often grazes zero, so the plasmon can be many eV wide, and another zero could have counted. Its energy hasn't been tested against measurement."], "values": {"unscreened_plasma_energy_of_free_electrons_eV": 2.37, "least_unscreened_plasma_energy_over_polarisations_eV": 0.28, "polarisation_of_plasmon_and_onset": "across c", "lowest_plasmon_eV": 12.25, "interband_onset_eV": null, "reflectance_percent": {"450 nm": 36, "550 nm": 28, "633 nm": 22, "650 nm": 23}, "permittivity_at_633_nm": {"ε1": 5.4, "ε2": 3.8}, "dip_in_reflectance": {"wavelength_nm": 630, "reflectance_percent": 22}, "interband_ε2": {"0.5 eV": 17, "0.75 eV": 19, "1 eV": 5.2, "1.25 eV": 7.9, "1.5 eV": 6.6, "2 eV": 3.6, "3 eV": 12, "5 eV": 6.0}, "colour_CIELAB": {"L*": 59, "a*": -3, "b*": -12, "C*": 12}, "sunlight_absorbed_by_an_opaque_piece_percent": 65, "daylight_through_a_10_nm_film_percent": 58, "width_of_hyperbolic_range_eV": 0.04, "absorption_of_a_small_sphere_in_water_um2_per_um3": {"400 to 700 nm": 9.7, "700 to 1350 nm": 11}, "mean_interband_ε2_from_800_to_2500_nm": 11}, "structure": {"cell": {"a": 4.899, "c": 26.402}, "sites": [["Sr", "4e", 0, 0, 0.3031], ["La", "8g", 0, 0.5, 0.082], ["Sb", "2a", 0, 0, 0], ["Sb", "4e", 0, 0, 0.1743], ["O", "4e", 0, 0, 0.3993]], "relaxed_in": "r²SCAN+rVV10", "starting_structure": "a calculated one from the Alexandria database"}, "ground_state": {"method": "r²SCAN+rVV10", "program": "dft", "energy_above_hull_meV_per_atom": 33, "magnetic_order": "none"}, "notes_on_the_results": {"notes": ["The free electrons' plasma energy is 2.37 eV (2.9 across c and 0.3 along c). The plasmon is given for light polarised across c, where the crystal conducts best. That polarisation's ε₁ first rises through zero at 1.10 eV, but with an ε₂ of 5.0 that is too damped to count as a plasmon. With such a loss a zero counts only if its width is under a fifth of its energy, and this one's width is 0.30 eV. The lowest zero that is sharp, or has little loss, is the plasmon at 12.25 eV.", "Up to 8 eV, the mean ε₂ of the transitions between bands has local peaks of 24 at 0.6 eV and 12 at 3.1 eV. For light polarised across c, the ε₂ of the transitions between bands is already over 1 at 0.3 eV, the lowest energy that is looked at, so no onset is given. A clear window, in which it stays under 1 just above the plasmon, is looked for only where the plasmon lies under 5 eV.", "At 633 nm, depending on the polarisation, it reflects 23% across c and 19% along c, a contrast of 5 points by the unrounded values.", "Between 0.5 and 5 eV, a small sphere of it in water absorbs with its most prominent peak at 1.03 eV, where its cross-section for each volume is 17 μm² per μm³ and ε is −2.9 + 4.6i for the polarisation that absorbs most. By 5 eV that cross-section has risen further, to 48. The sphere's plasmon needs ε₁ near −3.5 and a small ε₂.", "From 0.3 eV, the lowest energy that is looked at, to 1.09 eV, ε₁ is negative for one polarisation and positive for another, and that is the widest of several such stretches. But to count as hyperbolic it has to be larger in size than ε₂ in both, and no such range is 0.05 eV wide. Within that stretch it comes nearest at 0.30 eV, where ε is −56 + 48i across c and 19 + 0.63i along c."]}, "run_times": {"this_property": ["r²SCAN+rVV10 single point with independent-particle optics (11 atoms, 243 k-points, 206 bands, k·p interpolation between the k-points): 2.3 min on 4 vCPUs (AMD EPYC)."]}}